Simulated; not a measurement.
{"material": "amorphous SiO₂/largely crystalline HfO₂ with an oxide layer of 75% Na and 25% Sn", "family": "dipole layers between amorphous silica and largely crystalline hafnia", "design": {"dopant": "Sn", "codopant": "Na", "share": 75}, "added_cations_1e14_per_cm2": {"Na": 5.44, "Sn": 1.81}, "method": "Learned potentials made this structure. NEP89 quenched the two films, and PET-MAD relaxed them, and then, with every mass set to 25 u, melted the middle of the stack at 5000 K, held it at 3200 K for 4.5 ps, cooled it to 1400 K in 9 ps and then to 100 K, and relaxed it. r²SCAN at 500 eV (PAW, Γ point, dipole correction) then relaxed it for up to 12 steps, towards 0.12 eV/Å. Atoms tagged 0 stayed where the potentials put them, and those tagged 2 moved as one body. The undoped stacks' and crystalline oxides' values were calculated beforehand in the DFT code, with the same PAW files. A threshold shift is the vacuum step of a blank, which is the same stack with a layer of HfO₂, less this stack's.", "check_against_measurements": "This method missed its check: for six elements, differences between mean shifts were 0.32 V off, where 0.25 was allowed and predicting no change gives 0.44. That supports a large change's direction, and not its size. The other quantities are unchecked. No measured shift was compared for Na. No measured shift was compared for Sn.", "limits": "There is no silicon channel, gate metal or fixed charge, and the layer was put at the interface by hand. The potentials have no explicit long-range electrostatics. PET-MAD's energies favour large dipoles more than r²SCAN's do, so it probably exaggerates differences between layers. The slab's free faces can set its gap. The melt's height is fixed by an assumed volume for each oxide, which the added thickness mostly repeats.", "note": "This is one small glass. Its step scatters from glass to glass by 0.6 to 1.2 V, depending on the layer, so only the mean of many is a prediction. A state's shares are as the DFT code divides it among the atoms, and another division would give other shares.", "zero_of_the_shifts": "The blank only adds HfO₂ to HfO₂, which should shift nothing, yet its vacuum step lies 0.26 ± 0.05 V from that of the stack with no layer, for an unknown cause. So the zero of these shifts is unsure by about that much, and those from the blank were mostly more negative than the measured ones.", "threshold_shift_of_all_cells_V": {"mean": -1.238, "standard_error": 0.077, "cells": 121, "mean_from_the_stack_with_no_layer": -0.966}, "r2SCAN": {"vacuum_step_hafnia_less_silica_eV": 0.979, "slab_gap_eV": 3.248, "highest_filled_state_shares": {"O": 0.95, "Si": 0.0, "Hf": 0.04, "Na": 0.0, "Sn": 0.0}, "lowest_empty_state_shares": {"O": 0.69, "Si": 0.26, "Hf": 0.0, "Na": 0.04, "Sn": 0.01}, "threshold_shift_V": -2.361, "largest_force_left_eV_per_angstrom": 0.083, "dopants": {"Na": {"effective_coordination_number": 4.07, "oxygen_bond_angstrom": 2.354, "share_of_its_oxygens_on_Si": 0.62, "share_of_its_oxygens_on_Hf": 0.33}, "Sn": {"effective_coordination_number": 4.86, "oxygen_bond_angstrom": 2.031, "share_of_its_oxygens_on_Si": 0.25, "share_of_its_oxygens_on_Hf": 0.62}}, "Si_O_Si_bridges": 45, "oxygens_on_one_Si": 6, "O_O_bonds": 0}, "structure_from_the_learned_potentials": {"cell_angstrom": [10.5, 10.5, 29.0], "elements": "O O O O O O O O Si O Si O O O Si O Si O O Si O Si O O Si Si Si O O O Si O O O Si O Si O O O Si O O O O O O O O Si Si Si Si O Si O O O O Si O O Si O Si O Si O O O Si Si Hf O O Hf Hf O O O O Hf O O O O O Hf O Hf O O O O Hf O O Hf O Hf O Hf O O O O O O Hf O O O O Hf Hf Hf O Hf O O Hf O O O Hf O Hf O O O Hf Hf O O Hf O Hf O O O Hf O Hf O O Na Na O O Na Na Na Sn Sn Na O O O O", "tags": "001010101101101100101000000111100101010101101000101000101111001110101011212122221212212111121121211212122211222212112122112122122122112111121211111111111111111", "positions_angstrom": [[5.346, 7.885, 5.748], [6.791, 5.822, 6.149], [6.648, 7.922, 9.806], [0.037, 2.566, 6.964], [4.608, 8.109, 16.434], [3.437, 4.273, 8.383], [8.478, 6.397, 13.533], [1.665, 0.792, 5.996], [1.899, 8.169, 13.418], [7.418, 4.929, 10.288], [1.586, 2.216, 6.758], [6.932, 8.108, 12.341], [1.855, 9.856, 10.51], [2.336, 8.826, 7.495], [7.603, 0.581, 9.821], [0.025, 2.786, 11.679], [7.77, 0.373, 6.597], [4.191, 5.452, 6.125], [6.304, 5.439, 12.531], [1.474, 7.513, 7.971], [4.598, 1.108, 12.466], [8.383, 5.905, 6.418], [7.542, 0.557, 8.193], [5.347, 9.317, 7.945], [9.937, 8.491, 6.208], [5.214, 8.133, 9.059], [2.143, 9.734, 6.134], [0.212, 5.353, 12.071], [3.682, 0.636, 16.392], [8.27, 9.731, 10.48], [7.745, 8.262, 10.952], [5.153, 6.782, 8.144], [8.458, 3.424, 8.284], [1.873, 3.679, 10.266], [2.932, 2.97, 9.198], [6.063, 0.717, 10.304], [5.375, 6.476, 6.547], [4.7, 9.41, 14.033], [8.534, 5.994, 8.044], [4.026, 8.463, 10.042], [9.028, 3.075, 6.786], [5.763, 3.21, 11.318], [10.021, 4.718, 9.752], [8.937, 9.77, 6.298], [2.465, 7.644, 11.979], [9.098, 7.178, 5.672], [3.725, 9.862, 5.693], [1.899, 6.135, 7.191], [8.474, 1.75, 10.506], [8.52, 4.809, 9.154], [4.523, 8.054, 14.846], [2.922, 4.879, 6.952], [5.168, 9.394, 6.316], [10.449, 7.977, 7.663], [9.047, 2.146, 12.023], [0.84, 8.941, 5.429], [2.984, 7.47, 14.479], [9.175, 7.457, 11.26], [9.204, 0.952, 13.02], [0.452, 4.17, 10.943], [6.382, 10.398, 5.883], [2.355, 1.893, 8.145], [2.449, 8.397, 10.566], [3.909, 2.035, 10.059], [6.927, 4.235, 11.68], [8.192, 1.866, 6.089], [5.126, 1.756, 11.139], [2.261, 3.598, 6.161], [1.733, 7.325, 9.535], [8.988, 4.465, 5.934], [9.816, 6.628, 12.586], [6.875, 6.765, 13.27], [3.954, 2.403, 23.145], [4.344, 2.685, 17.827], [2.665, 4.156, 23.515], [5.581, 7.525, 18.075], [1.289, 4.155, 22.046], [0.167, 9.405, 21.749], [7.946, 5.898, 21.555], [7.941, 9.4, 21.554], [9.638, 2.443, 17.854], [3.951, 9.403, 23.146], [5.791, 7.048, 14.426], [5.42, 5.904, 21.748], [5.105, 7.653, 23.567], [6.831, 4.167, 19.944], [2.693, 9.403, 21.563], [5.562, 4.196, 18.394], [1.614, 6.086, 17.932], [0.344, 4.196, 18.081], [6.868, 2.518, 17.872], [7.911, 7.652, 23.507], [6.809, 0.709, 19.872], [9.467, 9.323, 17.816], [1.288, 7.656, 22.047], [9.289, 7.668, 19.749], [2.66, 0.653, 23.517], [2.826, 9.45, 19.488], [1.539, 7.636, 19.963], [3.957, 5.903, 23.143], [9.289, 0.617, 19.608], [6.54, 4.154, 22.04], [1.554, 0.607, 19.953], [10.352, 7.656, 23.571], [5.107, 4.154, 23.568], [2.663, 7.656, 23.519], [1.592, 4.164, 19.766], [3.025, 2.159, 14.3], [9.2, 9.403, 23.138], [2.697, 5.907, 21.562], [0.169, 2.405, 21.749], [5.416, 9.405, 21.75], [6.848, 5.872, 17.917], [9.201, 2.404, 23.139], [5.49, 0.908, 17.571], [0.229, 0.553, 18.148], [5.103, 0.654, 23.57], [3.071, 2.359, 19.473], [7.91, 0.656, 23.503], [10.35, 0.654, 23.567], [0.215, 7.672, 18.364], [6.459, 9.478, 17.924], [7.912, 4.156, 23.516], [9.653, 5.932, 17.846], [6.533, 0.655, 22.038], [7.943, 2.412, 21.555], [7.989, 9.472, 19.376], [0.172, 5.906, 21.754], [10.354, 4.152, 23.569], [1.526, 9.326, 17.989], [1.286, 0.655, 22.045], [9.201, 5.902, 23.141], [6.14, 1.162, 15.621], [0.463, 0.838, 16.125], [6.535, 7.655, 22.037], [4.046, 7.794, 19.36], [2.946, 5.91, 19.414], [4.071, 0.511, 19.173], [6.778, 7.661, 19.85], [2.695, 2.401, 21.564], [8.251, 5.893, 19.428], [5.417, 2.405, 21.75], [8.232, 2.391, 19.42], [9.329, 4.167, 19.646], [1.245, 3.878, 16.238], [10.156, 10.039, 14.594], [8.327, 2.086, 15.843], [1.62, 9.713, 13.523], [0.349, 7.49, 13.502], [3.444, 0.033, 9.041], [2.15, 1.102, 12.362], [10.375, 9.911, 11.606], [2.054, 2.029, 16.024], [4.529, 0.808, 14.507], [2.683, 5.665, 15.983], [8.103, 3.436, 12.46], [4.33, 5.744, 17.852], [1.711, 2.156, 18.052], [4.12, 4.167, 19.843]]}, "structure_after_r2SCAN": {"cell_angstrom": [10.5, 10.5, 29.0], "elements": "O O O O O O O O Si O Si O O O Si O Si O O Si O Si O O Si Si Si O O O Si O O O Si O Si O O O Si O O O O O O O O Si Si Si Si O Si O O O O Si O O Si O Si O Si O O O Si Si Hf O O Hf Hf O O O O Hf O O O O O Hf O Hf O O O O Hf O O Hf O Hf O Hf O O O O O O Hf O O O O Hf Hf Hf O Hf O O Hf O O O Hf O Hf O O O Hf Hf O O Hf O Hf O O O Hf O Hf O O Na Na O O Na Na Na Sn Sn Na O O O O", "tags": "001010101101101100101000000111100101010101101000101000101111001110101011212122221212212111121121211212122211222212112122112122122122112111121211111111111111111", "positions_angstrom": [[5.346, 7.885, 5.748], [6.791, 5.822, 6.149], [6.654, 7.915, 9.777], [0.037, 2.566, 6.964], [4.518, 8.176, 16.377], [3.437, 4.273, 8.383], [8.434, 6.396, 13.51], [1.665, 0.792, 5.996], [1.851, 8.172, 13.397], [7.439, 4.944, 10.304], [1.586, 2.216, 6.758], [6.902, 8.096, 12.301], [1.833, 9.838, 10.455], [2.336, 8.826, 7.495], [7.569, 0.574, 9.828], [0.004, 2.765, 11.631], [7.77, 0.373, 6.597], [4.191, 5.452, 6.125], [6.282, 5.414, 12.541], [1.474, 7.513, 7.971], [4.503, 1.224, 12.513], [8.383, 5.905, 6.418], [7.542, 0.557, 8.193], [5.347, 9.317, 7.945], [9.937, 8.491, 6.208], [5.214, 8.133, 9.059], [2.143, 9.734, 6.134], [0.167, 5.33, 12.06], [3.408, 0.729, 16.448], [8.258, 9.723, 10.458], [7.739, 8.255, 10.934], [5.153, 6.782, 8.144], [8.458, 3.424, 8.284], [1.87, 3.677, 10.26], [2.932, 2.97, 9.198], [6.038, 0.691, 10.355], [5.375, 6.476, 6.547], [4.587, 9.482, 14.008], [8.534, 5.994, 8.044], [4.024, 8.454, 10.04], [9.028, 3.075, 6.786], [5.771, 3.209, 11.252], [10.033, 4.714, 9.722], [8.937, 9.77, 6.298], [2.43, 7.642, 11.962], [9.098, 7.178, 5.672], [3.725, 9.862, 5.693], [1.899, 6.135, 7.191], [8.444, 1.764, 10.454], [8.52, 4.809, 9.154], [4.456, 8.106, 14.804], [2.922, 4.879, 6.952], [5.168, 9.394, 6.316], [10.449, 7.977, 7.663], [9.03, 2.121, 11.973], [0.84, 8.941, 5.429], [2.932, 7.481, 14.444], [9.16, 7.446, 11.246], [9.177, 0.885, 12.91], [0.44, 4.16, 10.932], [6.382, 10.398, 5.883], [2.355, 1.893, 8.145], [2.44, 8.387, 10.553], [3.917, 2.032, 10.033], [6.919, 4.223, 11.679], [8.192, 1.866, 6.089], [5.093, 1.762, 11.169], [2.261, 3.598, 6.161], [1.744, 7.302, 9.523], [8.988, 4.465, 5.934], [9.782, 6.61, 12.582], [6.829, 6.769, 13.254], [3.671, 2.576, 23.177], [4.041, 2.845, 17.851], [2.382, 4.329, 23.547], [5.313, 7.678, 18.136], [1.006, 4.327, 22.077], [-0.117, 9.578, 21.781], [7.663, 6.071, 21.586], [7.658, 9.572, 21.586], [9.347, 2.602, 17.881], [3.668, 9.576, 23.178], [5.728, 7.104, 14.371], [5.136, 6.076, 21.779], [4.822, 7.826, 23.598], [6.557, 4.332, 19.968], [2.409, 9.576, 21.594], [5.26, 4.359, 18.434], [1.318, 6.242, 17.959], [0.061, 4.358, 18.098], [6.577, 2.685, 17.903], [7.627, 7.824, 23.539], [6.504, 0.896, 19.87], [9.164, 9.494, 17.854], [1.005, 7.828, 22.079], [9.003, 7.832, 19.782], [2.377, 0.826, 23.549], [2.522, 9.621, 19.527], [1.251, 7.802, 19.986], [3.673, 6.076, 23.175], [8.994, 0.791, 19.645], [6.257, 4.327, 22.072], [1.251, 0.781, 19.974], [10.068, 7.828, 23.602], [4.824, 4.326, 23.6], [2.379, 7.829, 23.55], [1.312, 4.315, 19.772], [2.763, 2.166, 14.307], [8.916, 9.576, 23.17], [2.413, 6.08, 21.594], [-0.114, 2.578, 21.781], [5.132, 9.578, 21.782], [6.557, 6.03, 17.957], [8.918, 2.577, 23.171], [5.227, 1.068, 17.684], [-0.062, 0.718, 18.193], [4.819, 0.827, 23.602], [2.769, 2.537, 19.508], [7.626, 0.828, 23.535], [10.066, 0.827, 23.599], [-0.084, 7.835, 18.4], [6.163, 9.635, 17.984], [7.629, 4.329, 23.548], [9.356, 6.096, 17.87], [6.249, 0.828, 22.07], [7.66, 2.585, 21.587], [7.707, 9.638, 19.413], [-0.111, 6.079, 21.786], [10.071, 4.325, 23.601], [1.23, 9.486, 18.017], [1.003, 0.827, 22.077], [8.918, 6.075, 23.173], [5.87, 1.269, 15.694], [0.19, 0.996, 16.148], [6.252, 7.828, 22.069], [3.74, 7.979, 19.352], [2.649, 6.084, 19.446], [3.77, 0.679, 19.214], [6.497, 7.822, 19.884], [2.411, 2.574, 21.595], [7.968, 6.05, 19.46], [5.134, 2.578, 21.781], [7.944, 2.567, 19.456], [9.067, 4.335, 19.662], [1.02, 4.012, 16.249], [10.115, 10.145, 14.591], [8.058, 2.15, 15.966], [1.548, 9.714, 13.476], [0.317, 7.471, 13.48], [3.442, 0.037, 9.064], [2.045, 1.146, 12.38], [10.368, 9.856, 11.596], [1.809, 2.154, 16.064], [4.282, 0.853, 14.589], [2.452, 5.806, 16.058], [8.094, 3.408, 12.438], [4.032, 5.911, 17.894], [1.422, 2.311, 18.073], [3.836, 4.336, 19.88]]}, "run_times": ["melt and quench of 2 cells with the learned potential PET-MAD, 64 runs (159 atoms): 3,221 to 5,228 s each on 4 vCPUs (AMD EPYC, Intel Xeon).", "r²SCAN relaxation, 124 runs (159 atoms): 97 to 925 s each on 16 vCPUs (AMD EPYC, Intel Xeon).", "HSE06 single point, 4 runs (159 atoms): 355 to 766 s each on 16 vCPUs (AMD EPYC, Intel Xeon)."]}